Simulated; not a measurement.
{"formula": "La2NiAgC", "space_group": "P4/mmm", "property": "optical response and colour of a metal", "method": {"name": "r²SCAN", "program": "dft", "known_error": "In our tests on 21 metals, its reflectance near 633 nm missed the measured one by 4 percentage points in the median, but by 19 to 28 in copper, TiN and AuAl₂, and in an earlier test by 38 in VN."}, "notes": ["The spectrum is that of independent particles, without local fields or spin–orbit coupling. The free electrons' damping isn't calculated, but taken as 0.1 eV. The transitions between bands are smeared by 0.1 eV, and their lifetimes, which would smooth peaks and dips, are left out.", "A reflectance is a flat surface's at normal incidence, and the colour is that of its mirror reflection in daylight. They and ε are means over polarisations. The film is free-standing and has that mean ε, and the sunlight is AM1.5G. The sphere is far smaller than the wavelength, and a value for a range is a mean over photon energy. The dip is the lowest clear local minimum from 390 to 750 nm, and its place is only rough.", "r²SCAN puts the filled d bands of Ag too high, so any transitions from them begin too low, in a true metal by some tenths of an eV. r²SCAN misplaces the f levels of La, so the transitions from or to them are unreliable.", "The lowest plasmon is taken as the first energy at which ε₁ rises through zero with an ε₂ under 2, or under 5 if that zero is sharp. The strongest peak of energy loss can lie far higher. Over 8 eV ε₁ often grazes zero, so the plasmon can be many eV wide, and another zero could have counted. Its energy hasn't been tested against measurement."], "structure": {"cell": {"a": 5.412, "c": 3.65}, "sites": [["La", "2e", 0, 0.5, 0.5], ["Ni", "1a", 0, 0, 0], ["Ag", "1c", 0.5, 0.5, 0], ["C", "1b", 0, 0, 0.5]], "relaxed_in": "r²SCAN", "starting_structure": "a calculated one from the Alexandria database"}, "values": {"unscreened_plasma_energy_of_free_electrons_eV": 4.15, "least_unscreened_plasma_energy_over_polarisations_eV": 3.48, "polarisation_of_plasmon_and_onset": "along c", "lowest_plasmon_eV": 9.42, "interband_onset_eV": null, "reflectance_percent": {"450 nm": 45, "550 nm": 56, "633 nm": 49, "650 nm": 49}, "permittivity_at_633_nm": {"ε1": -0.02, "ε2": 13}, "dip_in_reflectance": {"wavelength_nm": 660, "reflectance_percent": 49}, "interband_ε2": {"0.5 eV": 33, "0.75 eV": 27, "1 eV": 23, "1.25 eV": 20, "1.5 eV": 18, "2 eV": 14, "3 eV": 6.7, "5 eV": 4.9}, "plasmonic_quality_−ε1/ε2_at_633_nm": 0.0, "colour_CIELAB": {"L*": 79, "a*": -9, "b*": 8, "C*": 12}, "sunlight_absorbed_by_an_opaque_piece_percent": 45, "daylight_through_a_10_nm_film_percent": 31, "width_of_hyperbolic_range_eV": 0.0, "absorption_of_a_small_sphere_in_water_um2_per_um3": {"400 to 700 nm": 24, "700 to 1350 nm": 7.5}, "mean_interband_ε2_from_800_to_2500_nm": 23}, "ground_state": {"method": "r²SCAN", "program": "dft", "energy_above_hull_meV_per_atom": 22, "magnetic_order": "none"}, "notes_on_the_results": {"notes": ["The free electrons' plasma energy is 4.15 eV (3.5 across c and 5.2 along c). The plasmon is given for light polarised along c, where the crystal conducts best. That polarisation's ε₁ first rises through zero at 3.60 eV, but with an ε₂ of 6.0 that is too damped to count as a plasmon. The lowest zero that is sharp, or has little loss, is the plasmon at 9.42 eV.", "Up to 8 eV, the mean ε₂ of the transitions between bands has a local peak of 5.9 at 6.8 eV. For light polarised along c, the ε₂ of the transitions between bands is already over 1 at 0.3 eV, the lowest energy that is looked at, so no onset is given. A clear window, in which it stays under 1 just above the plasmon, is looked for only where the plasmon lies under 5 eV.", "At 633 nm, by axis, ε is 5.6 + 12i across c and −11 + 15i along c. Depending on the polarisation, it reflects 40% across c and 67% along c, a contrast of 27 points.", "The absorption of a small sphere of it in water has no strong, clear peak between 0.5 and 5 eV, but rises to 85 μm² per μm³ by 5 eV. The sphere's plasmon needs ε₁ near −3.5 and a small ε₂.", "From 5.11 eV to 6.27 eV, ε₁ is negative for one polarisation and positive for another, and that is the widest of several such stretches. But to count as hyperbolic it has to be larger in size than ε₂ in both, and no such range is 0.05 eV wide. Within that stretch it comes nearest at 5.32 eV, where ε is 0.95 + 4.6i across c and −0.90 + 4.2i along c."]}, "run_times": {"this_property": ["r²SCAN single point with independent-particle optics (5 atoms, 512 k-points, 93 bands, k·p interpolation between the k-points): 62 s on 4 vCPUs (AMD EPYC)."]}}